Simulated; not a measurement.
{"formula": "CaC8O4F4·4H2O", "space_group": "P2_1/m", "property": "orbital make-up of the electronic states", "method": {"name": "r²SCAN+rVV10, with Löwdin's projections of the states", "program": "our DFT code", "known_error": "In our tests on 61 crystals, our DFT code and VASP agreed within 0.05 eV on a centre and 1 point on a share nine times in ten, but another choice of orbitals often changes a share by 10 to 60% of itself, and typically moves a centre by 0.1 eV, or by 0.3 for an early metal's d and 0.7 for a metal's p."}, "notes": ["Our DFT code projects the states on free atoms' orbitals, made orthogonal by Löwdin's method, and our own script averages over energy, so counts and shares are approximate.", "A shell's centre is the mean energy of the middle 80% of its filled states, over all its element's atoms, and its marks are the means around their 10% and 90% points. Its count includes its share of the bonds, so a formally empty shell has one too.", "Energies are from the valence-band top, and states are counted down to −12 eV. A shell may have gaps between its marks, so its centre is a mean and needn't be a level. Weight in a distant band can pull a mark far out, and the centre too.", "The shares of the highest filled and the lowest empty state are means over any states that are degenerate with them. Those within 0.3 eV can differ, since a flatter band nearby can outweigh that state.", "The rest of the states lies in shells that aren't named, such as most elements' outer s, or in no orbital, as between the atoms. Most metals' empty p shells aren't projected on, so their neighbours' counts and shares take in part of that weight.", "The empty d shell of Ca is projected on for the shares, and not for the counts.", "The d shell of Ca is wide enough to take in part of the neighbours' states, so its weight in the filled states can be too high.", "The remaining notes are on the crystal's structure and ground state.", "The gap in r²SCAN+rVV10 is typically 20 to 30% too narrow, by our tests."], "caution": "Some of these results are doubtful; see the notes after them.", "structure": {"cell": {"a": 3.582, "b": 22.436, "c": 6.624, "beta": 93.19}, "sites": [["Ca", "2e", 0.0755, 0.25, 0.4283], ["H", "4f", 0.0169, 0.2158, 0.8552], ["H", "4f", 0.3904, 0.6654, 0.3168], ["H", "4f", 0.4584, 0.6457, 0.542], ["H", "4f", 0.4229, 0.7154, 0.9065], ["C", "4f", 0.0345, 0.5617, 0.9615], ["C", "4f", 0.0721, 0.6273, 0.9193], ["C", "4f", 0.0792, 0.0409, 0.8538], ["C", "4f", 0.115, 0.5195, 0.8163], ["O", "2e", 0.1304, 0.25, 0.7909], ["O", "2e", 0.5503, 0.25, 0.1833], ["O", "4f", 0.0749, 0.1471, 0.2415], ["O", "4f", 0.2593, 0.6576, 0.0514], ["O", "4f", 0.4175, 0.6802, 0.4557], ["F", "4f", 0.1684, 0.0793, 0.71], ["F", "4f", 0.2439, 0.5366, 0.64]], "relaxed_in": "r²SCAN+rVV10", "starting_structure": "a measured one from the Crystallography Open Database"}, "values": {"filled_shells": {"H 1s": {"electrons_per_atom": 0.4, "centre_eV": -7.22, "lower_mark_eV": -8.5, "upper_mark_eV": -4.4}, "C 2p": {"electrons_per_atom": 2.3, "centre_eV": -5.62, "lower_mark_eV": -10.2, "upper_mark_eV": -0.5}, "O 2p": {"electrons_per_atom": 4.9, "centre_eV": -3.55, "lower_mark_eV": -7.6, "upper_mark_eV": -0.9}, "F 2p": {"electrons_per_atom": 5.3, "centre_eV": -5.77, "lower_mark_eV": -9.1, "upper_mark_eV": -3.0}}, "shares_within_0.3_eV_of_the_valence_band_top_percent": {"C 2p": 62, "F 2p": 19, "O 2p": 18, "the rest": 1}, "shares_within_0.3_eV_of_the_conduction_band_bottom_percent": {"C 2p": 74, "O 2p": 18, "F 2p": 3, "H 1s": 1, "the rest": 4}, "shares_of_the_highest_filled_state_percent": {"C 2p": 58, "O 2p": 31, "F 2p": 10, "the rest": 1}, "shares_of_the_lowest_empty_state_percent": {"C 2p": 74, "O 2p": 18, "F 2p": 3, "H 1s": 1, "the rest": 5}}, "ground_state": {"method": "r²SCAN+rVV10", "program": "our DFT code", "energy_above_hull_meV_per_atom": 215, "magnetic_order": "none"}, "notes_on_the_results": {"notes": ["What a shell has below the lowest energy that is counted, as in the 2s bands of N, O and F, is left out, so its count can be short. That limit may run through a band here, so the marks and centres of C 2p may depend on it.", "The remaining notes are on the crystal's structure and ground state.", "Its volume ends 7% smaller than in the measured structure from which it began. The calculation leaves out thermal and zero-point expansion."]}, "run_times": {"this_property": ["Our DFT code, r²SCAN+rVV10 single point with density of states, 2 runs (58 atoms, 84 k-points, 432-point k-mesh for the density of states): 1.9 to 2.2 min each on 16 vCPUs (AMD EPYC).", "Of these, the runs added for the analysis of the shells (methods run: r²SCAN+rVV10) used 31 vCPU-minutes.", "Of these, the runs added for the analysis of the band edges (methods run: r²SCAN+rVV10) used 35 vCPU-minutes.", "A calculation may also rest on runs that weren't added for it."]}}